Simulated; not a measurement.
{"formula": "AgV2S4", "space_group": "C2/m", "property": "electric field gradients and quadrupole couplings", "method": {"name": "r²SCAN", "program": "dft", "known_error": "In our tests on 74 crystals, none a known magnet or with a U, 83 quadrupole couplings lay typically 10% from the measured ones, but small ones can be far off, and in four salts with nearly degenerate d orbitals Fe's Mössbauer splittings were mostly 1.6 to 3 times too large."}, "notes": ["The gradients are for atoms at rest. Vzz is the tensor's principal value of largest size. A coupling is the size of eQVzz/h, for the isotope's tabulated quadrupole moment Q (Stone, IAEA, INDC(NDS)-0833, 2021). A site's number counts its element's sites in the structure's order.", "The gradients are those of the magnetic state, whose order, uneven filling of the orbitals or slight distortion can give a site a gradient or an asymmetry that the structure's symmetry forbids. Where it makes a site's atoms differ, the largest is given. An NQR line leaves out the hyperfine field of that order, which would split it.", "The remaining notes are on the crystal's structure and ground state.", "Without a U, r²SCAN can turn an insulating sulfide or selenide with moments into a metal, as r²SCAN did GaV₄S₈ in our tests, though most such metals had no gap in HSE06 either.", "r²SCAN can give a metal moments that are too large, or that the real one lacks, and can choose the wrong order."], "caution": "Some of these results are doubtful; see the notes after them.", "values": {"sites": {"Ag": {"Vzz_1e21_V_per_m2": -3.06, "asymmetry": 0.98}, "V": {"Vzz_1e21_V_per_m2": 2.36, "asymmetry": 0.38, "Vzz_axis": "along b", "isotope": "51V", "quadrupole_coupling_size_MHz": 2.97, "highest_NQR_line_MHz": 0.626}, "S1": {"Vzz_1e21_V_per_m2": 3.25, "asymmetry": 0.99, "isotope": "33S", "quadrupole_coupling_size_MHz": 5.45, "highest_NQR_line_MHz": 3.14}, "S2": {"Vzz_1e21_V_per_m2": -1.78, "asymmetry": 0.47, "isotope": "33S", "quadrupole_coupling_size_MHz": 2.98, "highest_NQR_line_MHz": 1.54}}}, "structure": {"cell": {"a": 13.853, "b": 3.364, "c": 5.947, "beta": 113.06}, "sites": [["Ag", "2a", 0, 0, 0], ["V", "4i", 0.2516, 0, 0.2834], ["S", "4i", 0.1327, 0, 0.4756], ["S", "4i", 0.3483, 0, 0.0106]], "relaxed_in": "r²SCAN", "starting_structure": "a calculated one from the Open Quantum Materials Database"}, "ground_state": {"method": "r²SCAN", "program": "dft", "energy_above_hull_meV_per_atom": 21, "magnetic_order": "ferromagnetic", "kind_of_order_is_decided_in_this_method": false}, "notes_on_the_results": {"notes": ["By Löwdin's projections, V's d orbitals hold 3.70 electrons, and dxy + dx²−y² − (dxz + dyz)/2 − dz² is +0.12, with z along the axis of Vzz. These counts move charge from anions to cations, so they compare only between sites with like neighbours, and to about 0.03 electron. A positive imbalance makes Vzz more positive, but uneven p orbitals, which aren't counted, often outweigh it.", "At Ag, S1 and S2, a coarser mesh of k-points may change the gradient by up to a quarter, or by 0.04 × 10²¹ V/m² where it is small.", "Where the asymmetry is near 1, Vzz's sign and axis say little.", "The remaining notes are on the crystal's structure and ground state.", "The magnetic order is undecided, since the lowest states are too close to rank with confidence."]}, "run_times": {"this_property": ["r²SCAN single point with electric field gradients, 2 runs (7 atoms, spin-polarised): 64 s (1,536 k-points) and 2.0 min (3,456 k-points) on 16 vCPUs (AMD EPYC).", "r²SCAN single point (7 atoms, 800 k-points, spin-polarised): 38 s on 16 vCPUs (AMD EPYC).", "Together these used 60 vCPU-minutes."]}}